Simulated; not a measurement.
{"material": "Pt₂Ga₃ on Ge(111)", "family": "metallic compounds on silicon and germanium", "design": {"semiconductor": "Ge", "face": "(111)", "contact": "Pt2Ga3"}, "name": "Pt₂Ga₃ on Ge(111)", "semiconductor": "Ge", "semiconductor_face": "(111)", "contact": "Pt2Ga3", "contact_structure": "relaxed from COD 7221119", "contact_space_group": "P-3m1", "spin": "none, so any magnetic order is left out", "terminating_element": null, "segregated_element": null, "method": "Periodic cells of alternating semiconductor and contact, each with two interfaces and its own orientation of the contact, which takes the strain. The learned potential PET-MAD chose each cell's endings and arrangement. Our DFT code then relaxed all but the semiconductor's middle in r²SCAN (PAW, 480 eV). A barrier joins r²SCAN's Fermi level to the bulk's HSE06 band edges through the electrostatic potential in that middle, with spin–orbit coupling in the valence edge. It and the interface energy are means of the cell's two interfaces. The interface energy is against the bulk semiconductor and the strained contact, whose strain energy is the learned potential's, at the chemical potentials given, which are in the middle of any range that is left free, and against the pure element for any added atoms. That with no reservoir has each cell at the potentials that favour it least, of those that the two crystals allow. A relaxation has settled once its forces are under 0.12 eV/Å and the next step promises under 0.03 eV, or once they are under 0.35 eV/Å and two steps have gained under 0.03 eV.", "check_against_measurements": {"summary": "This method failed its comparison with measurements on such contacts. Against published barriers of 12 compound contacts on Si and Ge, half of them sputtered nitrides and most with one reading, it was 0.30 eV off (root mean square). The difference between two contacts was 0.36 eV off, which is worse than the 0.26 eV of predicting none, and had the right sign in only 7 of 18 pairs that differ by 0.2 eV or more. Three of the nitrides, including the worst miss, had an amorphous layer at the interface, which the calculation lacks, but it fails without them too. SiGe and interface energies are unchecked. So these values are this method's, and aren't known to be a real contact's.", "properties": {}}, "known_limit": "In the comparison with measurements, six of the seven contacts on Ge whose electron barriers were calculated under 0.35 eV measure 0.49 to 0.60 eV. So a low calculated electron barrier on Ge, or a high one for holes, is probably not a real contact's.", "notes": ["every interface is clean and at 0 K; the search lets the outer 3 to 4 Å of each crystal mix, which for a reactive metal can take up most or all of the contact, as that may be only 11 Å thick", "the search is short and can miss the lowest arrangement, and the barriers have no image lowering or band bending", "the k-mesh is shifted to leave out the zone's centre, so states at a band's very edge aren't sampled; a negative barrier means that the Fermi level lies in the band, and its size is rough", "VASP supplied the band edges' small steps from the k-mesh to the true extrema, and the spin–orbit shift"], "caution": "Some of these results are doubtful; see the notes after them.", "electron_barrier_eV": 0.61, "hole_barrier_eV": 0.04, "hse06_band_gap_eV": 0.65, "interface_energy_J_per_m2": 0.38, "interface_energy_with_no_reservoir_J_per_m2": 0.69, "values_are": "means over the cells", "cells_without_a_result": 0, "barrier_standard_error_eV": 0.08, "barrier_standard_error_is": "from the 0.14 eV by which such a contact's cells usually scatter", "chemical_potentials_against_the_elements_eV": {"Ge": 0.0, "Pt": -0.8, "Ga": -0.54}, "cells": [{"contact_face": "(0001)", "contact_strains_percent": [-5.5, -5.5], "area_angstrom2": 41.8, "formula": "Ga24Ge42Pt18", "electron_barrier_eV": 0.62, "hole_barrier_eV": 0.04, "interface_energy_J_per_m2": 0.31, "k_mesh": [4, 4, 1], "largest_force_eV_per_angstrom": 0.109, "relaxation_settled": true, "thickest_mixed_layer_angstrom": 0.0, "contact_atoms": 42, "contact_atoms_over_3.6_angstrom_from_the_semiconductors": 30, "structure_from_the_learned_potential": {"lattice_angstrom": [[0.0, 6.951, 0.0], [-6.02, -3.476, 0.0], [-2.032, -3.477, 39.327]], "species": ["Ga", "Ga", "Ga", "Ga", "Ga", "Ga", "Pt", "Pt", "Pt", "Ge", "Ge", "Ge", "Ge", "Ge", "Ge", "Ge", "Ge", "Ge", "Ge", "Ge", "Ge", "Ge", "Ge", "Ge", "Ge", "Ge", "Ge", "Ge", "Ge", "Ge", "Ge", "Ge", "Ge", "Ge", "Ge", "Ge", "Ge", "Ge", "Ge", "Ge", "Ge", "Ge", "Ge", "Ge", "Ge", "Ge", "Ge", "Ge", "Ge", "Ge", "Ge", "Pt", "Pt", "Pt", "Ga", "Ga", "Ga", "Ga", "Ga", "Ga", "Pt", "Pt", "Pt", "Ga", "Ga", "Ga", "Pt", "Pt", "Pt", "Ga", "Ga", "Ga", "Ga", "Ga", "Ga", "Pt", "Pt", "Pt", "Ga", "Ga", "Ga", "Pt", "Pt", "Pt"], "cartesian_positions_angstrom": [[0.009, 2.327, -14.661], [-4.004, 2.327, -14.661], [-1.998, -1.149, -14.661], [-6.009, 1.166, -13.146], [-4.002, -2.309, -13.146], [-1.995, 1.167, -13.146], [0.008, 2.325, -12.108], [-4.005, 2.325, -12.108], [-1.999, -1.15, -12.108], [-4.004, 0.007, -11.087], [-1.998, 3.483, -11.088], [-6.011, 3.483, -11.088], [-4.008, -0.002, -8.622], [-2.0, 3.478, -8.622], [-6.017, 3.478, -8.623], [-4.009, -2.319, -7.792], [-2.004, 1.161, -7.792], [-6.013, 1.16, -7.792], [-2.007, 1.158, -5.325], [-4.013, -2.317, -5.325], [0.0, 4.634, -5.325], [0.0, 2.317, -4.506], [-2.007, 5.793, -4.506], [-4.013, 2.317, -4.506], [0.0, 2.317, -2.048], [-2.007, -1.158, -2.048], [-4.013, 2.317, -2.048], [-4.013, 0.0, -1.229], [0.0, 6.951, -1.229], [-2.007, 3.476, -1.229], [-4.013, 0.0, 1.229], [0.0, 0.0, 1.229], [-2.007, 3.476, 1.229], [-2.007, 1.158, 2.048], [-4.013, 4.634, 2.048], [0.0, 4.634, 2.048], [-2.007, 1.158, 4.506], [-4.013, -2.317, 4.506], [0.0, 4.634, 4.506], [0.0, 2.317, 5.325], [-2.007, 5.793, 5.325], [-4.013, 2.317, 5.325], [-6.026, -1.159, 7.792], [-4.016, 2.316, 7.792], [-2.011, 5.795, 7.792], [-6.023, 3.474, 8.625], [-4.02, -0.001, 8.625], [-2.011, 3.478, 8.625], [-4.025, 0.01, 11.09], [-2.018, 3.486, 11.09], [-6.032, -3.465, 11.09], [-4.026, -2.307, 12.117], [-2.019, 1.169, 12.117], [-0.013, 4.644, 12.117], [-4.025, 2.328, 13.158], [-6.032, -1.148, 13.158], [-2.018, -1.148, 13.158], [-2.022, 1.168, 14.672], [-4.029, -2.307, 14.672], [-0.015, 4.644, 14.672], [-2.025, -1.15, 15.775], [-0.018, 2.325, 15.775], [-4.031, 2.325, 15.775], [-4.032, 0.008, 16.792], [-2.025, 3.483, 16.792], [-0.018, 0.008, 16.792], [-2.025, 1.168, 17.85], [-0.018, 4.644, 17.85], [-4.031, -2.308, 17.85], [-2.023, -1.148, 18.935], [-0.016, 2.327, 18.935], [-4.03, 2.327, 18.935], [-2.022, 1.167, 20.404], [-0.016, 4.642, 20.404], [-4.029, -2.309, 20.404], [-2.025, -1.152, 21.493], [-0.018, 2.323, 21.493], [-4.031, 2.323, 21.493], [-4.032, 0.006, 22.548], [-2.025, 3.482, 22.548], [-0.018, 0.006, 22.548], [-2.024, 1.166, 23.569], [-0.018, 4.642, 23.568], [-4.031, -2.309, 23.569]]}, "structure_relaxed_in_r2scan": {"lattice_angstrom": [[0.0, 6.951, 0.0], [-6.02, -3.476, 0.0], [-2.053, -3.461, 39.464]], "species": ["Ga", "Ga", "Ga", "Ga", "Ga", "Ga", "Pt", "Pt", "Pt", "Ge", "Ge", "Ge", "Ge", "Ge", "Ge", "Ge", "Ge", "Ge", "Ge", "Ge", "Ge", "Ge", "Ge", "Ge", "Ge", "Ge", "Ge", "Ge", "Ge", "Ge", "Ge", "Ge", "Ge", "Ge", "Ge", "Ge", "Ge", "Ge", "Ge", "Ge", "Ge", "Ge", "Ge", "Ge", "Ge", "Ge", "Ge", "Ge", "Ge", "Ge", "Ge", "Pt", "Pt", "Pt", "Ga", "Ga", "Ga", "Ga", "Ga", "Ga", "Pt", "Pt", "Pt", "Ga", "Ga", "Ga", "Pt", "Pt", "Pt", "Ga", "Ga", "Ga", "Ga", "Ga", "Ga", "Pt", "Pt", "Pt", "Ga", "Ga", "Ga", "Pt", "Pt", "Pt"], "cartesian_positions_angstrom": [[0.019, 2.315, -14.676], [-3.994, 2.315, -14.676], [-1.988, -1.161, -14.676], [-6.054, 1.187, -13.157], [-4.047, -2.289, -13.157], [-2.04, 1.187, -13.157], [-0.028, 2.341, -12.115], [-4.041, 2.341, -12.115], [-2.034, -1.134, -12.115], [-3.992, -0.004, -11.064], [-1.985, 3.471, -11.064], [-5.998, 3.471, -11.064], [-4.033, 0.014, -8.592], [-2.027, 3.487, -8.592], [-6.037, 3.487, -8.592], [-4.027, -2.306, -7.794], [-2.018, 1.166, -7.794], [-6.035, 1.167, -7.794], [-2.007, 1.158, -5.325], [-4.013, -2.317, -5.325], [0.0, 4.634, -5.325], [0.0, 2.317, -4.506], [-2.007, 5.793, -4.506], [-4.013, 2.317, -4.506], [0.0, 2.317, -2.048], [-2.007, -1.158, -2.048], [-4.013, 2.317, -2.048], [-4.013, 0.0, -1.229], [0.0, 6.951, -1.229], [-2.007, 3.476, -1.229], [-4.013, 0.0, 1.229], [0.0, 0.0, 1.229], [-2.007, 3.476, 1.229], [-2.007, 1.158, 2.048], [-4.013, 4.634, 2.048], [0.0, 4.634, 2.048], [-2.007, 1.158, 4.506], [-4.013, -2.317, 4.506], [0.0, 4.634, 4.506], [0.0, 2.317, 5.325], [-2.007, 5.793, 5.325], [-4.013, 2.317, 5.325], [-6.005, -1.167, 7.79], [-4.001, 2.308, 7.79], [-1.993, 5.782, 7.79], [-6.002, 3.464, 8.58], [-3.993, -0.012, 8.58], [-1.988, 3.462, 8.58], [-4.032, 0.009, 11.044], [-2.025, 3.485, 11.044], [-6.038, -3.466, 11.044], [-3.986, -2.335, 12.081], [-1.979, 1.141, 12.081], [0.028, 4.617, 12.081], [-3.979, 2.296, 13.118], [-5.986, -1.179, 13.118], [-1.973, -1.179, 13.118], [-2.024, 1.166, 14.635], [-4.031, -2.31, 14.635], [-0.018, 4.641, 14.635], [-2.029, -1.15, 15.748], [-0.022, 2.325, 15.748], [-4.035, 2.325, 15.748], [-4.029, 0.006, 16.793], [-2.023, 3.482, 16.793], [-0.016, 0.006, 16.793], [-2.02, 1.164, 17.885], [-0.013, 4.64, 17.885], [-4.026, -2.312, 17.885], [-2.018, -1.154, 18.944], [-0.011, 2.322, 18.944], [-4.025, 2.322, 18.944], [-2.038, 1.172, 20.458], [-0.031, 4.648, 20.458], [-4.044, -2.303, 20.458], [-2.036, -1.146, 21.516], [-0.03, 2.329, 21.516], [-4.043, 2.329, 21.516], [-4.041, 0.012, 22.614], [-2.034, 3.488, 22.615], [-0.028, 0.012, 22.614], [-2.029, 1.169, 23.667], [-0.023, 4.644, 23.667], [-4.036, -2.307, 23.667]]}}, {"contact_face": "(0001)", "contact_strains_percent": [-5.5, -5.5], "area_angstrom2": 41.8, "formula": "Ga24Ge42Pt18", "electron_barrier_eV": 0.64, "hole_barrier_eV": 0.01, "interface_energy_J_per_m2": 0.31, "k_mesh": [4, 4, 1], "largest_force_eV_per_angstrom": 0.094, "relaxation_settled": true, "thickest_mixed_layer_angstrom": 0.0, "contact_atoms": 42, "contact_atoms_over_3.6_angstrom_from_the_semiconductors": 30, "structure_from_the_learned_potential": {"lattice_angstrom": [[0.0, 6.951, 0.0], [-6.02, -3.476, 0.0], [2.002, 3.463, 39.394]], "species": ["Ga", "Ga", "Ga", "Ga", "Ga", "Ga", "Pt", "Pt", "Pt", "Ge", "Ge", "Ge", "Ge", "Ge", "Ge", "Ge", "Ge", "Ge", "Ge", "Ge", "Ge", "Ge", "Ge", "Ge", "Ge", "Ge", "Ge", "Ge", "Ge", "Ge", "Ge", "Ge", "Ge", "Ge", "Ge", "Ge", "Ge", "Ge", "Ge", "Ge", "Ge", "Ge", "Ge", "Ge", "Ge", "Ge", "Ge", "Ge", "Ge", "Ge", "Ge", "Pt", "Pt", "Pt", "Ga", "Ga", "Ga", "Ga", "Ga", "Ga", "Pt", "Pt", "Pt", "Ga", "Ga", "Ga", "Pt", "Pt", "Pt", "Ga", "Ga", "Ga", "Ga", "Ga", "Ga", "Pt", "Pt", "Pt", "Ga", "Ga", "Ga", "Pt", "Pt", "Pt"], "cartesian_positions_angstrom": [[-6.018, 1.167, -14.704], [-2.005, 1.167, -14.704], [-4.012, 4.643, -14.704], [-2.001, 5.803, -13.188], [-6.014, -1.148, -13.188], [-4.007, 2.327, -13.188], [-2.002, 1.168, -12.15], [-6.016, 1.168, -12.15], [-4.009, 4.644, -12.15], [-4.008, 0.009, -11.118], [-2.001, 3.485, -11.117], [-6.014, 3.485, -11.118], [-4.007, 0.001, -8.636], [-6.014, 3.476, -8.636], [-2.001, 3.476, -8.636], [-2.001, 1.159, -7.794], [-4.007, 4.635, -7.794], [-6.014, 1.159, -7.794], [-2.007, 1.158, -5.325], [-4.013, -2.317, -5.325], [0.0, 4.634, -5.325], [0.0, 2.317, -4.506], [-2.007, 5.793, -4.506], [-4.013, 2.317, -4.506], [0.0, 2.317, -2.048], [-2.007, -1.158, -2.048], [-4.013, 2.317, -2.048], [-4.013, 0.0, -1.229], [0.0, 6.951, -1.229], [-2.007, 3.476, -1.229], [-4.013, 0.0, 1.229], [0.0, 0.0, 1.229], [-2.007, 3.476, 1.229], [-2.007, 1.158, 2.048], [-4.013, 4.634, 2.048], [0.0, 4.634, 2.048], [-2.007, 1.158, 4.506], [-4.013, -2.317, 4.506], [0.0, 4.634, 4.506], [0.0, 2.317, 5.325], [-2.007, 5.793, 5.325], [-4.013, 2.317, 5.325], [-4.017, 2.32, 7.794], [-2.01, 5.794, 7.794], [-6.023, -1.156, 7.794], [-2.011, 3.478, 8.636], [-6.025, 3.478, 8.636], [-4.017, 0.003, 8.636], [-6.029, 3.475, 11.117], [-2.015, 3.475, 11.117], [-4.022, -0.0, 11.117], [-2.016, 5.792, 12.153], [-6.029, -1.16, 12.153], [-4.023, 2.316, 12.153], [-6.027, 1.158, 13.191], [-4.02, 4.634, 13.191], [-2.014, 1.158, 13.191], [-2.014, 5.792, 14.706], [-6.028, -1.159, 14.706], [-4.021, 2.317, 14.706], [-4.022, 4.633, 15.808], [-6.029, 1.157, 15.808], [-2.015, 1.157, 15.808], [-4.022, -0.002, 16.825], [-6.029, 3.474, 16.825], [-2.016, 3.474, 16.825], [-2.015, 5.792, 17.879], [-4.022, 2.316, 17.879], [-6.028, -1.16, 17.879], [-4.019, 4.632, 18.965], [-6.026, 1.157, 18.965], [-2.012, 1.157, 18.965], [-2.01, 5.791, 20.433], [-4.017, 2.315, 20.433], [-6.024, -1.16, 20.433], [-4.019, 4.632, 21.522], [-6.026, 1.156, 21.522], [-2.012, 1.156, 21.522], [-4.019, -0.004, 22.575], [-6.026, 3.472, 22.575], [-2.012, 3.472, 22.575], [-2.011, 5.789, 23.596], [-4.018, 2.313, 23.596], [-6.025, -1.162, 23.596]]}, "structure_relaxed_in_r2scan": {"lattice_angstrom": [[0.0, 6.951, 0.0], [-6.02, -3.476, 0.0], [2.023, 3.451, 39.513]], "species": ["Ga", "Ga", "Ga", "Ga", "Ga", "Ga", "Pt", "Pt", "Pt", "Ge", "Ge", "Ge", "Ge", "Ge", "Ge", "Ge", "Ge", "Ge", "Ge", "Ge", "Ge", "Ge", "Ge", "Ge", "Ge", "Ge", "Ge", "Ge", "Ge", "Ge", "Ge", "Ge", "Ge", "Ge", "Ge", "Ge", "Ge", "Ge", "Ge", "Ge", "Ge", "Ge", "Ge", "Ge", "Ge", "Ge", "Ge", "Ge", "Ge", "Ge", "Ge", "Pt", "Pt", "Pt", "Ga", "Ga", "Ga", "Ga", "Ga", "Ga", "Pt", "Pt", "Pt", "Ga", "Ga", "Ga", "Pt", "Pt", "Pt", "Ga", "Ga", "Ga", "Ga", "Ga", "Ga", "Pt", "Pt", "Pt", "Ga", "Ga", "Ga", "Pt", "Pt", "Pt"], "cartesian_positions_angstrom": [[-6.04, 1.179, -14.707], [-2.027, 1.179, -14.707], [-4.033, 4.655, -14.707], [-1.981, 5.788, -13.186], [-5.994, -1.164, -13.186], [-3.988, 2.312, -13.186], [-1.987, 1.156, -12.154], [-6.0, 1.156, -12.154], [-3.993, 4.632, -12.154], [-4.043, 0.026, -11.082], [-2.036, 3.502, -11.082], [-6.05, 3.502, -11.082], [-4.033, 0.016, -8.594], [-6.04, 3.492, -8.594], [-2.026, 3.492, -8.594], [-2.019, 1.17, -7.79], [-4.026, 4.646, -7.79], [-6.033, 1.17, -7.79], [-2.007, 1.158, -5.325], [-4.013, -2.317, -5.325], [0.0, 4.634, -5.325], [0.0, 2.317, -4.506], [-2.007, 5.793, -4.506], [-4.013, 2.317, -4.506], [0.0, 2.317, -2.048], [-2.007, -1.158, -2.048], [-4.013, 2.317, -2.048], [-4.013, 0.0, -1.229], [0.0, 6.951, -1.229], [-2.007, 3.476, -1.229], [-4.013, 0.0, 1.229], [0.0, 0.0, 1.229], [-2.007, 3.476, 1.229], [-2.007, 1.158, 2.048], [-4.013, 4.634, 2.048], [0.0, 4.634, 2.048], [-2.007, 1.158, 4.506], [-4.013, -2.317, 4.506], [0.0, 4.634, 4.506], [0.0, 2.317, 5.325], [-2.007, 5.793, 5.325], [-4.013, 2.317, 5.325], [-4.003, 2.309, 7.784], [-1.997, 5.784, 7.784], [-6.01, -1.167, 7.784], [-1.99, 3.463, 8.584], [-6.004, 3.463, 8.584], [-3.996, -0.012, 8.584], [-6.0, 3.459, 11.065], [-1.987, 3.459, 11.065], [-3.994, -0.016, 11.065], [-2.035, 5.804, 12.127], [-6.048, -1.147, 12.127], [-4.042, 2.329, 12.127], [-6.055, 1.174, 13.154], [-4.048, 4.65, 13.154], [-2.042, 1.174, 13.154], [-2.001, 5.785, 14.672], [-6.014, -1.167, 14.672], [-4.007, 2.309, 14.672], [-4.006, 4.625, 15.785], [-6.013, 1.15, 15.785], [-2.0, 1.15, 15.785], [-4.015, -0.004, 16.823], [-6.022, 3.471, 16.823], [-2.009, 3.471, 16.823], [-2.015, 5.792, 17.915], [-4.022, 2.316, 17.915], [-6.029, -1.159, 17.915], [-4.024, 4.636, 18.971], [-6.031, 1.16, 18.971], [-2.018, 1.16, 18.971], [-1.998, 5.782, 20.486], [-4.005, 2.307, 20.486], [-6.011, -1.169, 20.486], [-4.007, 4.625, 21.544], [-6.014, 1.149, 21.544], [-2.0, 1.149, 21.544], [-4.013, -0.007, 22.639], [-6.019, 3.469, 22.639], [-2.006, 3.469, 22.639], [-2.014, 5.79, 23.686], [-4.021, 2.315, 23.686], [-6.028, -1.161, 23.686]]}}, {"contact_face": "(0001)", "contact_strains_percent": [-5.5, -5.5], "area_angstrom2": 97.6, "formula": "Ga56Ge97Pt42", "electron_barrier_eV": 0.57, "hole_barrier_eV": 0.08, "interface_energy_J_per_m2": 0.51, "k_mesh": [4, 4, 1], "largest_force_eV_per_angstrom": 0.085, "relaxation_settled": true, "thickest_mixed_layer_angstrom": 0.0, "contact_atoms": 98, "contact_atoms_over_3.6_angstrom_from_the_semiconductors": 70, "structure_from_the_learned_potential": {"lattice_angstrom": [[-2.007, 10.427, 0.0], [-8.027, -6.951, 0.0], [3.48, 2.26, 39.001]], "species": ["Ga", "Ga", "Ga", "Ga", "Ga", "Ga", "Ga", "Ga", "Ga", "Ga", "Ga", "Ga", "Ga", "Ga", "Pt", "Pt", "Pt", "Pt", "Pt", "Pt", "Pt", "Ga", "Ge", "Ge", "Ge", "Ge", "Ge", "Ge", "Ge", "Ge", "Ge", "Ge", "Ge", "Ge", "Ge", "Ge", "Ge", "Ge", "Ge", "Ge", "Ge", "Ge", "Ge", "Ge", "Ge", "Ge", "Ge", "Ge", "Ge", "Ge", "Ge", "Ge", "Ge", "Ge", "Ge", "Ge", "Ge", "Ge", "Ge", "Ge", "Ge", "Ge", "Ge", "Ge", "Ge", "Ge", "Ge", "Ge", "Ge", "Ge", "Ge", "Ge", "Ge", "Ge", "Ge", "Ge", "Ge", "Ge", "Ge", "Ge", "Ge", "Ge", "Ge", "Ge", "Ge", "Ge", "Ge", "Ge", "Ge", "Ge", "Ge", "Ge", "Ge", "Ge", "Ge", "Ge", "Ge", "Ge", "Ge", "Ge", "Ge", "Ge", "Ge", "Ge", "Ge", "Ge", "Ge", "Ge", "Ge", "Ge", "Ge", "Ge", "Ge", "Ge", "Ge", "Ge", "Ge", "Ge", "Ge", "Pt", "Pt", "Pt", "Pt", "Pt", "Pt", "Pt", "Ga", "Ga", "Ga", "Ga", "Ga", "Ga", "Ga", "Ga", "Ga", "Ga", "Ga", "Ga", "Ga", "Pt", "Pt", "Pt", "Pt", "Pt", "Pt", "Pt", "Ga", "Ga", "Ga", "Ga", "Ga", "Ga", "Ga", "Pt", "Pt", "Pt", "Pt", "Pt", "Pt", "Pt", "Ga", "Ga", "Ga", "Ga", "Ga", "Ga", "Ga", "Ga", "Ga", "Ga", "Ga", "Ga", "Ga", "Ga", "Pt", "Pt", "Pt", "Pt", "Pt", "Pt", "Pt", "Ga", "Ga", "Ga", "Ga", "Ga", "Ga", "Ga", "Pt", "Pt", "Pt", "Pt", "Pt", "Pt", "Pt"], "cartesian_positions_angstrom": [[-8.413, -3.952, -14.668], [-4.443, 1.642, -14.675], [-3.216, 9.234, -14.664], [-4.762, -2.466, -14.546], [-7.512, 4.077, -14.557], [-3.771, 5.354, -14.54], [-8.006, 0.009, -14.041], [-2.504, 3.181, -13.204], [-3.5, -0.274, -13.202], [-8.032, -6.377, -13.197], [-6.012, 5.799, -13.02], [-6.833, 1.975, -12.756], [-6.917, -2.002, -12.73], [-2.277, 6.993, -12.723], [-3.482, 9.171, -12.096], [-8.205, -4.126, -12.1], [-4.36, 1.912, -12.103], [-7.831, 4.252, -12.039], [-4.435, -2.283, -12.031], [-3.77, 4.989, -12.025], [-8.013, 0.006, -11.397], [-2.003, 1.16, -11.263], [-9.238, 2.375, -11.007], [-5.354, -0.125, -11.004], [-1.438, 4.708, -11.002], [-6.005, -3.934, -10.954], [-4.41, 7.173, -10.948], [-5.622, 3.717, -10.95], [-8.021, 0.002, -8.84], [-9.971, 3.373, -8.742], [-4.126, 0.001, -8.737], [-1.941, 3.58, -8.734], [-6.022, -3.524, -8.53], [-4.047, 6.98, -8.525], [-5.972, 3.494, -8.527], [-2.001, 1.16, -7.987], [-1.982, 8.069, -7.786], [-7.994, -2.276, -7.785], [-6.062, 1.162, -7.786], [-3.963, 4.65, -7.767], [-8.034, 4.586, -7.767], [-4.046, -2.284, -7.768], [-8.027, -2.317, -5.325], [-2.007, 8.11, -5.325], [-6.02, 1.158, -5.325], [-8.027, 4.634, -5.325], [-2.007, 1.158, -5.325], [-4.013, 4.634, -5.325], [-4.013, -2.317, -5.325], [-6.02, -1.158, -4.506], [-8.027, 2.317, -4.506], [-4.013, 2.317, -4.506], [-6.02, 5.793, -4.506], [-8.027, -4.634, -4.506], [-2.007, 5.793, -4.506], [-2.007, -1.158, -4.506], [-6.02, -1.158, -2.048], [-8.027, 2.317, -2.048], [-4.013, 2.317, -2.048], [-6.02, 5.793, -2.048], [-8.027, -4.634, -2.048], [-2.007, 5.793, -2.048], [-2.007, -1.158, -2.048], [-4.013, 0.0, -1.229], [-6.02, 3.476, -1.229], [-2.007, 3.476, -1.229], [-4.013, 6.951, -1.229], [-6.02, -3.476, -1.229], [-8.027, 0.0, -1.229], [-2.007, 10.427, -1.229], [-4.013, 0.0, 1.229], [-6.02, 3.476, 1.229], [-2.007, 3.476, 1.229], [-4.013, 6.951, 1.229], [-6.02, -3.476, 1.229], [-8.027, 0.0, 1.229], [0.0, 0.0, 1.229], [-2.007, 1.158, 2.048], [-4.013, 4.634, 2.048], [-8.027, -2.317, 2.048], [-2.007, 8.11, 2.048], [-4.013, -2.317, 2.048], [-6.02, 1.158, 2.048], [-8.027, 4.634, 2.048], [-2.007, 1.158, 4.506], [-4.013, 4.634, 4.506], [-8.027, -2.317, 4.506], [-2.007, 8.11, 4.506], [-4.013, -2.317, 4.506], [-6.02, 1.158, 4.506], [-8.027, 4.634, 4.506], [-8.027, -4.634, 5.325], [-2.007, 5.793, 5.325], [-6.02, -1.158, 5.325], [-8.027, 2.317, 5.325], [-2.007, -1.158, 5.325], [-4.013, 2.317, 5.325], [-6.02, 5.793, 5.325], [-5.987, 5.85, 7.755], [-8.011, 2.29, 7.768], [-8.062, -4.618, 7.771], [-4.013, 2.269, 7.79], [-2.02, -1.102, 7.78], [-5.987, -1.135, 7.854], [-2.077, 5.753, 7.856], [-5.996, 3.514, 8.503], [-6.029, -3.496, 8.525], [-9.988, 3.485, 8.533], [-8.081, -0.034, 8.647], [-4.045, 7.063, 8.695], [-2.059, 3.382, 8.743], [-3.978, 0.02, 8.888], [-9.408, 3.374, 10.93], [-5.802, 3.887, 10.923], [-6.015, -3.763, 10.959], [-4.454, 8.06, 11.041], [-2.304, 2.281, 11.066], [-8.658, -0.132, 11.087], [-6.072, 0.145, 11.256], [-3.585, -0.009, 11.473], [-7.386, 2.234, 11.891], [-7.244, -1.927, 12.023], [-5.826, 6.123, 12.007], [-7.966, -4.892, 12.02], [-2.214, 8.329, 12.105], [-3.656, 4.11, 12.116], [-4.81, -1.991, 12.763], [-1.378, 0.007, 12.878], [-4.849, 2.003, 12.784], [-1.248, 4.013, 13.01], [-7.725, 4.614, 12.942], [-3.538, 6.402, 13.116], [-3.686, 0.029, 14.223], [-7.496, -1.216, 14.432], [-7.137, 2.347, 14.39], [-6.143, 6.41, 14.499], [-2.315, 8.173, 14.605], [-7.984, -5.224, 14.514], [-3.292, 4.078, 14.632], [-7.685, 4.657, 15.513], [-3.936, 6.307, 15.7], [-5.116, -1.786, 15.306], [-8.234, 0.722, 15.87], [-1.453, -0.121, 15.485], [-4.716, 2.114, 15.311], [-0.888, 3.797, 15.598], [-5.376, 4.318, 16.519], [-1.694, 5.889, 16.716], [-2.872, -1.948, 16.539], [-5.867, 0.329, 16.64], [-9.198, 2.942, 16.633], [-2.415, 1.999, 16.499], [-6.551, -3.55, 16.481], [-6.821, 2.574, 17.64], [-3.146, 4.118, 17.743], [-6.266, 6.539, 17.551], [-7.37, -1.437, 17.639], [-2.582, 8.064, 17.718], [-3.616, 0.155, 17.716], [-8.085, -5.333, 17.577], [-7.755, 4.749, 18.612], [-4.014, 6.262, 18.768], [-5.064, -1.731, 18.678], [-8.272, 0.769, 18.734], [-1.371, -0.231, 18.793], [-4.561, 2.274, 18.777], [-0.825, 3.756, 18.717], [-6.876, 2.615, 20.209], [-3.119, 4.117, 20.282], [-6.268, 6.529, 20.122], [-7.376, -1.357, 20.169], [-2.546, 8.05, 20.283], [-3.656, 0.096, 20.274], [-8.051, -5.338, 20.147], [-7.784, 4.813, 21.165], [-4.035, 6.251, 21.35], [-5.111, -1.79, 21.232], [-8.261, 0.747, 21.313], [-1.347, -0.199, 21.37], [-4.564, 2.262, 21.324], [-0.768, 3.782, 21.255], [-5.548, 4.319, 22.298], [-1.771, 5.818, 22.391], [-2.874, -1.916, 22.428], [-5.872, 0.393, 22.301], [-8.961, 2.914, 22.411], [-2.292, 2.039, 22.32], [-6.552, -3.534, 22.389], [-6.669, 2.384, 23.666], [-3.36, 4.054, 23.617], [-6.271, 6.505, 23.271], [-7.386, -1.361, 23.26], [-2.526, 8.067, 23.315], [-3.616, 0.321, 23.657], [-8.02, -5.333, 23.269]]}, "structure_relaxed_in_r2scan": {"lattice_angstrom": [[-2.007, 10.427, 0.0], [-8.027, -6.951, 0.0], [3.588, 2.177, 39.109]], "species": ["Ga", "Ga", "Ga", "Ga", "Ga", "Ga", "Ga", "Ga", "Ga", "Ga", "Ga", "Ga", "Ga", "Ga", "Pt", "Pt", "Pt", "Pt", "Pt", "Pt", "Pt", "Ga", "Ge", "Ge", "Ge", "Ge", "Ge", "Ge", "Ge", "Ge", "Ge", "Ge", "Ge", "Ge", "Ge", "Ge", "Ge", "Ge", "Ge", "Ge", "Ge", "Ge", "Ge", "Ge", "Ge", "Ge", "Ge", "Ge", "Ge", "Ge", "Ge", "Ge", "Ge", "Ge", "Ge", "Ge", "Ge", "Ge", "Ge", "Ge", "Ge", "Ge", "Ge", "Ge", "Ge", "Ge", "Ge", "Ge", "Ge", "Ge", "Ge", "Ge", "Ge", "Ge", "Ge", "Ge", "Ge", "Ge", "Ge", "Ge", "Ge", "Ge", "Ge", "Ge", "Ge", "Ge", "Ge", "Ge", "Ge", "Ge", "Ge", "Ge", "Ge", "Ge", "Ge", "Ge", "Ge", "Ge", "Ge", "Ge", "Ge", "Ge", "Ge", "Ge", "Ge", "Ge", "Ge", "Ge", "Ge", "Ge", "Ge", "Ge", "Ge", "Ge", "Ge", "Ge", "Ge", "Ge", "Ge", "Pt", "Pt", "Pt", "Pt", "Pt", "Pt", "Pt", "Ga", "Ga", "Ga", "Ga", "Ga", "Ga", "Ga", "Ga", "Ga", "Ga", "Ga", "Ga", "Ga", "Pt", "Pt", "Pt", "Pt", "Pt", "Pt", "Pt", "Ga", "Ga", "Ga", "Ga", "Ga", "Ga", "Ga", "Pt", "Pt", "Pt", "Pt", "Pt", "Pt", "Pt", "Ga", "Ga", "Ga", "Ga", "Ga", "Ga", "Ga", "Ga", "Ga", "Ga", "Ga", "Ga", "Ga", "Ga", "Pt", "Pt", "Pt", "Pt", "Pt", "Pt", "Pt", "Ga", "Ga", "Ga", "Ga", "Ga", "Ga", "Ga", "Pt", "Pt", "Pt", "Pt", "Pt", "Pt", "Pt"], "cartesian_positions_angstrom": [[-8.394, -3.899, -14.782], [-4.224, 1.747, -14.736], [-3.4, 9.433, -14.797], [-4.614, -2.572, -14.471], [-7.671, 4.12, -14.47], [-3.582, 5.419, -14.616], [-8.041, -0.033, -14.018], [-2.481, 3.23, -13.276], [-3.599, -0.235, -13.178], [-8.095, -6.357, -13.242], [-6.034, 5.75, -12.884], [-6.97, 1.925, -12.337], [-6.92, -1.983, -12.674], [-2.305, 7.014, -12.752], [-3.534, 9.177, -12.176], [-8.225, -4.106, -12.145], [-4.399, 1.966, -12.174], [-7.958, 4.248, -11.916], [-4.447, -2.25, -11.973], [-3.761, 4.988, -12.059], [-8.121, -0.078, -11.262], [-2.068, 1.197, -11.279], [-9.352, 2.285, -11.009], [-5.425, -0.085, -11.011], [-1.459, 4.715, -11.002], [-6.048, -3.907, -10.957], [-4.409, 7.175, -10.974], [-5.632, 3.77, -10.937], [-8.033, -0.024, -8.746], [-9.962, 3.357, -8.722], [-4.135, -0.001, -8.751], [-1.953, 3.567, -8.737], [-6.025, -3.523, -8.519], [-4.047, 6.979, -8.537], [-5.967, 3.5, -8.516], [-2.004, 1.149, -7.987], [-1.983, 8.052, -7.769], [-8.008, -2.301, -7.77], [-6.065, 1.155, -7.78], [-3.954, 4.648, -7.765], [-8.024, 4.58, -7.773], [-4.041, -2.28, -7.777], [-8.027, -2.317, -5.325], [-2.007, 8.11, -5.325], [-6.02, 1.158, -5.325], [-8.027, 4.634, -5.325], [-2.007, 1.158, -5.325], [-4.013, 4.634, -5.325], [-4.013, -2.317, -5.325], [-6.02, -1.158, -4.506], [-8.027, 2.317, -4.506], [-4.013, 2.317, -4.506], [-6.02, 5.793, -4.506], [-8.027, -4.634, -4.506], [-2.007, 5.793, -4.506], [-2.007, -1.158, -4.506], [-6.02, -1.158, -2.048], [-8.027, 2.317, -2.048], [-4.013, 2.317, -2.048], [-6.02, 5.793, -2.048], [-8.027, -4.634, -2.048], [-2.007, 5.793, -2.048], [-2.007, -1.158, -2.048], [-4.013, 0.0, -1.229], [-6.02, 3.476, -1.229], [-2.007, 3.476, -1.229], [-4.013, 6.951, -1.229], [-6.02, -3.476, -1.229], [-8.027, 0.0, -1.229], [-2.007, 10.427, -1.229], [-4.013, 0.0, 1.229], [-6.02, 3.476, 1.229], [-2.007, 3.476, 1.229], [-4.013, 6.951, 1.229], [-6.02, -3.476, 1.229], [-8.027, 0.0, 1.229], [0.0, 0.0, 1.229], [-2.007, 1.158, 2.048], [-4.013, 4.634, 2.048], [-8.027, -2.317, 2.048], [-2.007, 8.11, 2.048], [-4.013, -2.317, 2.048], [-6.02, 1.158, 2.048], [-8.027, 4.634, 2.048], [-2.007, 1.158, 4.506], [-4.013, 4.634, 4.506], [-8.027, -2.317, 4.506], [-2.007, 8.11, 4.506], [-4.013, -2.317, 4.506], [-6.02, 1.158, 4.506], [-8.027, 4.634, 4.506], [-8.027, -4.634, 5.325], [-2.007, 5.793, 5.325], [-6.02, -1.158, 5.325], [-8.027, 2.317, 5.325], [-2.007, -1.158, 5.325], [-4.013, 2.317, 5.325], [-6.02, 5.793, 5.325], [-6.014, 5.851, 7.754], [-8.008, 2.288, 7.776], [-8.082, -4.62, 7.773], [-4.002, 2.304, 7.777], [-2.016, -1.098, 7.761], [-5.991, -1.123, 7.84], [-2.05, 5.784, 7.876], [-5.993, 3.519, 8.497], [-6.047, -3.493, 8.497], [-9.988, 3.481, 8.54], [-8.051, -0.016, 8.697], [-4.056, 7.06, 8.671], [-2.05, 3.423, 8.743], [-3.968, 0.04, 8.767], [-9.415, 3.365, 10.941], [-5.753, 3.876, 10.911], [-6.067, -3.746, 10.924], [-4.375, 8.171, 10.985], [-2.314, 2.298, 11.07], [-8.614, -0.147, 11.192], [-6.063, 0.149, 11.149], [-3.534, 0.078, 11.285], [-7.379, 2.22, 11.837], [-7.201, -1.909, 12.163], [-5.727, 6.156, 11.822], [-7.98, -4.866, 12.049], [-2.229, 8.329, 12.147], [-3.64, 4.088, 12.186], [-4.666, -1.97, 12.327], [-1.402, 0.04, 12.792], [-4.906, 1.997, 12.726], [-1.258, 3.992, 13.112], [-7.696, 4.657, 12.769], [-3.54, 6.375, 13.148], [-3.716, 0.064, 14.064], [-7.712, -1.281, 14.52], [-7.301, 2.443, 14.326], [-6.102, 6.415, 14.353], [-2.302, 8.002, 14.684], [-8.218, -5.242, 14.56], [-3.374, 3.982, 14.746], [-7.841, 4.839, 15.267], [-4.051, 6.196, 15.817], [-5.226, -1.78, 14.722], [-8.15, 0.745, 15.883], [-1.569, -0.323, 15.345], [-4.94, 2.014, 15.25], [-1.004, 3.688, 15.829], [-5.579, 4.171, 16.489], [-1.744, 6.018, 16.773], [-3.318, -2.066, 16.415], [-5.727, -0.032, 16.578], [-9.141, 3.039, 16.561], [-2.542, 1.828, 16.43], [-6.452, -3.241, 16.379], [-6.694, 2.208, 17.758], [-3.119, 4.142, 17.798], [-6.377, 6.28, 17.734], [-7.516, -1.353, 17.863], [-2.858, 8.341, 17.569], [-3.495, 0.026, 17.839], [-7.449, -5.184, 17.755], [-7.39, 4.335, 18.894], [-4.034, 6.325, 18.689], [-5.119, -1.85, 18.708], [-8.597, 0.766, 18.705], [-1.189, 0.199, 18.696], [-4.406, 2.217, 18.746], [-0.82, 3.636, 18.71], [-6.977, 2.107, 20.361], [-3.103, 4.141, 20.338], [-6.225, 6.422, 20.307], [-7.42, -1.38, 20.358], [-2.796, 8.381, 20.144], [-3.73, 0.039, 20.327], [-7.58, -5.424, 20.34], [-7.321, 4.378, 21.47], [-3.894, 6.452, 21.255], [-5.104, -1.853, 21.259], [-8.745, 0.564, 21.281], [-1.421, 0.106, 21.337], [-4.673, 2.235, 21.228], [-0.701, 3.585, 21.206], [-4.912, 4.371, 22.549], [-1.83, 5.518, 22.546], [-2.662, -1.887, 22.492], [-5.643, 0.461, 22.622], [-9.1, 2.797, 22.485], [-2.492, 2.284, 22.492], [-6.5, -3.757, 22.304], [-6.566, 2.595, 23.766], [-3.1, 4.047, 24.302], [-6.207, 6.49, 23.267], [-7.226, -1.344, 23.168], [-2.348, 7.82, 23.682], [-3.286, 0.246, 23.84], [-8.186, -5.361, 23.412]]}}], "notes_on_the_results": {"notes": ["at hole barriers under 0.02 eV the Fermi level is inside r²SCAN's own valence band, whose holes may hold the barrier up", "the search could add or remove atoms at the chemical potentials given, as if from a reservoir, and the interface energy includes what that gained; had the two crystals been their only source, with pure elements left over, the same cells would give 0.69 J/m², or less if those elements reacted in turn"]}, "run_times": ["structure search with the learned potential PET-MAD, 3 runs (84 to 195 atoms): 371 to 1,391 s each on 16 vCPUs (AMD EPYC).", "r²SCAN relaxation in our DFT code, 2 runs (84 atoms): 55 to 105 s each on 16 vCPUs (AMD EPYC, Intel Xeon).", "r²SCAN single point in our DFT code (84 atoms): 404 s on 16 vCPUs (Intel Xeon).", "r²SCAN single point in our DFT code (84 atoms): 129 s on 16 vCPUs (Intel Xeon).", "r²SCAN relaxation in our DFT code (195 atoms): 482 s on 60 vCPUs (AMD EPYC).", "r²SCAN single point in our DFT code (195 atoms): 369 s on 60 vCPUs (Intel Xeon)."]}